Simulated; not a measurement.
{"formula": "C12H12N2O8U", "space_group": "P-1", "property": "refractive index and optical absorption", "method": {"name": "r²SCAN+rVV10 by independent particles, moved to HSE06's gap, without excitons, local fields, phonons or spin–orbit coupling", "program": "dft", "known_error": "In our tests on three crystals of molecules or rare-gas atoms the refractive index was 6 to 9% too high, partly because their relaxed cells are denser than the measured ones."}, "notes": ["The onsets rest on HSE06's gap, which is too narrow in such crystals, and leave out excitons, which lower a real edge and so take back much of that error, or reverse it. In our two tests, that gap lay 0.3 and 0.4 eV above the measured edge of absorption.", "Coordinates of k are in the reciprocal axes of the conventional cell.", "The remaining notes are on the crystal's structure and ground state.", "In a crystal of molecules, the gap in r²SCAN+rVV10 was typically 35 to 45% narrower than by G₀W₀ in our tests.", "With spin–orbit coupling a gap in r²SCAN+rVV10 is usually too narrow, so it needn't be nearer the real one than the gap without."], "caution": "Some of these results are doubtful; see the notes after them.", "structure": {"cell": {"a": 5.521, "b": 7.062, "c": 9.684, "alpha": 105.22, "beta": 105.7, "gamma": 99.54}, "sites": [["N", "2i", 0.2515, 0.4541, 0.7202], ["H", "2i", 0.0609, 0.4599, 0.8762], ["H", "2i", 0.3505, 0.7748, 0.308], ["H", "2i", 0.3786, 0.912, 0.5836], ["H", "2i", 0.4124, 0.4266, 0.55], ["H", "2i", 0.4847, 0.2253, 0.9808], ["H", "2i", 0.4992, 0.6307, 0.8597], ["U", "1a", 0, 0, 0], ["C", "2i", 0.0151, 0.1619, 0.3063], ["C", "2i", 0.0176, 0.2434, 0.4642], ["C", "2i", 0.0425, 0.3968, 0.758], ["C", "2i", 0.1883, 0.7355, 0.3465], ["C", "2i", 0.2021, 0.8124, 0.4962], ["C", "2i", 0.2388, 0.378, 0.5762], ["O", "2i", 0.1801, 0.9741, 0.7905], ["O", "2i", 0.1935, 0.8326, 0.0492], ["O", "2i", 0.2067, 0.2262, 0.2678], ["O", "2i", 0.3771, 0.2686, 0.0412]], "relaxed_in": "r²SCAN+rVV10", "starting_structure": "a measured one from the Crystallography Open Database"}, "values": {"refractive_index_at_long_wavelengths": 1.78, "electronic_permittivity": 3.16, "refractive_index_at_589_nm": 1.82, "refractive_index_at_589_nm_by_polarisation": {"at 20° from b": 1.62, "at 28° from a": 1.87, "at 26° from c": 1.95}, "birefringence_at_long_wavelengths": 0.291, "birefringence_at_589_nm": 0.329, "abbe_number": 28, "onset_of_direct_absorption_at_1_per_μm_eV": 4.03, "onset_above_band_gap_eV": 0.02, "onset_of_direct_absorption_at_10_per_μm_eV": 4.79, "direct_absorption_at_589_nm_per_μm": 0, "efficiency_of_an_ideal_solar_cell_0.5_μm_thick_by_direct_absorption_percent": 0.0}, "ground_state": {"method": "r²SCAN+rVV10", "program": "dft", "energy_above_hull_meV_per_atom": 179, "magnetic_order": "none"}, "notes_on_the_results": {"notes": ["Every transition is moved up by 1.34 eV, which makes the least direct gap 4.01 eV, as in HSE06. That is also its band gap.", "The transition across r²SCAN+rVV10's least direct gap, at a point near k = (0.43, 0.37, −0.75), is weak: its Kane energy 2|p|²/m is 0.03 eV, as a mean over polarisations. That is summed over the 3 transitions within about 0.03 eV of the lowest. The first transition at that point whose mean Kane energy is 1 eV or more lies 2.05 eV higher.", "Some polarisation reaches 1 per μm at 4.01 eV, and at 4.71 eV all of them do, a spread of 0.70 eV. The first polarisation lies at 36° from c and the last at 33° from b, 90° apart.", "Up to 11 eV, the mean ε₂, smoothed by 0.1 eV, has 5 peaks, of which the lowest in energy and the most prominent are 0.34 at 4.2 eV, 4.1 at 6.3 eV, 3.6 at 6.8 eV and 1.9 at 8.8 eV.", "Local fields, which are strong in a molecule or a molecular ion, would lower the index most along its bonds, and can halve the birefringence, though they hardly changed a carbonate's. With an empty 5f shell, the real absorption can begin far under HSE06's gap. UO₃'s begins about 1 eV under it (Wei et al., Chem. Sci. 16, 6744, 2025), and uranyl salts absorb from 2.5 eV (Skrodzki et al., Sci. Rep. 8, 11629, 2018), though our HSE06 gives UO₂F₂ a gap of 5.0 eV. If p, d or f levels of uranium form a band edge, spin–orbit coupling mixes them, which can brighten a weak or forbidden transition, though not one that parity forbids, and can shrink the spread between polarisations. r²SCAN+rVV10 misplaces the f levels of uranium, so the transitions from or to them are unreliable.", "Spin–orbit coupling, which is left out, narrows the least direct gap by 0.19 eV, and may move the onsets by as much.", "A uranyl group also absorbs light from about 2.5 eV (Skrodzki et al., 2018, Sci. Rep. 8, 11629), by an excitation within the group, which a band gap leaves out.", "The remaining notes are on the crystal's structure and ground state.", "Its volume ends 8% smaller than in the measured structure from which it began. The calculation leaves out thermal and zero-point expansion."]}, "run_times": {"this_property": ["HSE06 single point with band energies (35 atoms, 36 k-points, bands at 10 k-points): 5.6 min on 16 vCPUs (AMD EPYC).", "r²SCAN+rVV10 single point with independent-particle optics (35 atoms, 60 k-points, 162 bands, k·p interpolation between the k-points): 38 s on 16 vCPUs (AMD EPYC).", "r²SCAN+rVV10 single point with independent-particle optics (35 atoms, 60 k-points, 1 k-point for the optics, 61 empty bands): 20 s on 16 vCPUs (AMD EPYC).", "Together these used 1.8 vCPU-hours."]}}